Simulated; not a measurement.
{"formula": "Ti2Sn(PO4)3", "space_group": "R-3c", "property": "phonon spectrum", "method": {"name": "harmonic phonons by finite displacements in r²SCAN+U", "program": "Our DFT code for the forces and phonopy 4.13 for the interpolation, with our own scripts for the force constants and sums", "known_error": "In our tests of r²SCAN, 11 of 136 crystals with a measured structure had an imaginary mode, and in 7 crystals whose lowest mode was at 20i to 73i cm⁻¹, VASP's lay within 9 cm⁻¹ of it."}, "notes": ["The force constants are from frozen waves at 4 distinct wavevectors, on a superlattice that is at least 17 Å across.", "The zone's boundary is listed only where a wave doubles the cell.", "The dispersion's lines are in the reciprocal axes of the conventional cell, and run from Γ up to the wave that doubles the primitive cell. A point with * is interpolated, which is least sure for the lowest branches, and can make a real mode imaginary. Without the LO–TO splitting, its longitudinal modes may be too low at ζ = 0, and any interpolated point is less sure. Only the lowest and the highest modes are listed, and … stands for the rest.", "A negative frequency is an imaginary one.", "Wavevectors q are in the reciprocal axes of the conventional cell.", "The values leave out spin–orbit coupling.", "The remaining notes are on the crystal's structure and ground state.", "r²SCAN+U can choose the wrong magnetic order, or give one to a crystal that really has none.", "A U can give moments to a compound with one d electron that really has none, as it does the metal SrVO₃, and VO₂, whose ions really pair."], "caution": "Some of these results are doubtful; see the notes after them.", "structure": {"cell": {"a": 8.596, "c": 22.45}, "sites": [["Ti", "12c", 0, 0, 0.149], ["Sn", "6b", 0, 0, 0], ["P", "18e", 0.2893, 0, 0.25], ["O", "36f", 0.0237, 0.2028, 0.1938], ["O", "36f", 0.0245, 0.19, 0.9112]], "relaxed_in": "r²SCAN+U (U = 1.4 eV on Ti)", "starting_structure": "a calculated one from the Materials Project"}, "values": {"has_imaginary_modes": true, "most_imaginary_frequency_cm-1": -296, "most_imaginary_at": "Γ", "highest_frequency_cm-1": 1059, "optical_frequencies_at_gamma_cm-1": [-296, -120, -88, 8, 57, 62, 62, 70, 70, 86, 88, 88, 113, 113, 139, 145, 145, 152, 156, 156, 164, 164, 166, 192, 192, 201, 207, 210, 210, 211, 211, 222, 222, 224, 244, 244, 250, 250, 251, 294, 302, 302, 313, 327, 327, 328, 328, 337, 337, 340, 340, 371, 371, 379, 404, 404, 420, 424, 424, 429, 445, 445, 456, 528, 528, 531, 531, 540, 545, 545, 545, 549, 571, 571, 573, 585, 643, 643, 650, 650, 679, 762, 766, 882, 977, 977, 978, 978, 986, 986, 997, 997, 1008, 1017, 1017, 1018, 1018, 1022, 1037, 1037, 1040, 1041, 1041, 1049, 1059], "frequencies_at_zone_boundary_cm-1": {"q = (0, 1/2, 1)": [-265, -102, -56, 31, 44, 53, 56, 59, 74, 83, 84, 85, 98, 107, 107, 114, 118, 124, 129, 132, 137, 144, 146, 154, 154, 169, 171, 177, 184, 191, 193, 209, 213, 214, 226, 228, 231, 234, 245, 246, 252, 265, 300, 303, 308, 311, 313, 317, 321, 333, 336, 339, 350, 355, 372, 385, 389, 391, 395, 397, 419, 430, 431, 435, 449, 462, 525, 529, 534, 535, 545, 548, 550, 552, 553, 561, 563, 572, 633, 634, 644, 644, 659, 667, 790, 801, 919, 941, 973, 982, 982, 987, 990, 992, 1006, 1008, 1009, 1014, 1018, 1022, 1026, 1027, 1036, 1038, 1040, 1042, 1045, 1049], "q = (0, 0, 3/2)": [-207, -207, -74, -74, 49, 49, 49, 49, 77, 77, 89, 89, 89, 89, 108, 108, 108, 108, 152, 152, 152, 152, 161, 161, 162, 162, 183, 183, 199, 199, 199, 199, 235, 235, 235, 235, 237, 237, 246, 246, 246, 246, 289, 289, 315, 315, 315, 315, 321, 321, 335, 335, 335, 335, 377, 377, 392, 392, 392, 392, 424, 424, 424, 424, 447, 447, 535, 535, 535, 535, 544, 544, 560, 560, 560, 560, 560, 560, 646, 646, 646, 646, 653, 653, 790, 790, 971, 971, 977, 977, 977, 977, 992, 992, 992, 992, 1017, 1017, 1020, 1020, 1020, 1020, 1038, 1038, 1038, 1038, 1048, 1048], "q = (1/2, 0, 1/2)": [-198, -198, -29, -29, 43, 43, 58, 58, 76, 76, 92, 92, 110, 110, 112, 112, 124, 124, 131, 131, 146, 146, 156, 156, 175, 175, 183, 183, 193, 193, 200, 200, 217, 217, 230, 230, 233, 233, 244, 244, 251, 251, 290, 290, 299, 299, 315, 315, 328, 328, 336, 336, 347, 347, 373, 373, 391, 391, 410, 410, 424, 424, 432, 432, 444, 444, 530, 530, 537, 537, 542, 542, 547, 547, 559, 559, 568, 568, 627, 627, 645, 645, 666, 666, 779, 779, 936, 936, 981, 981, 985, 985, 989, 989, 998, 998, 1014, 1014, 1020, 1020, 1033, 1033, 1036, 1036, 1042, 1042, 1050, 1050]}, "dispersion_cm-1": {"(ζ, 0, 0)": {"ζ = 0": [-296, -120, -88, 0, 0, 0, 8, 57, 62, 62, 70, 70, 86, 88, 88, 113, 113, 139, 145, 145, 152, 156, 156, "…", 1037, 1037, 1040, 1041, 1041, 1049, 1059], "ζ = 3/4*": [-244, -126, -106, 38, 47, 54, 56, 57, 76, 80, 81, 85, 98, 101, 105, "…", 1038, 1039, 1041, 1047, 1052], "ζ = 3/2": [-265, -102, -56, 31, 44, 53, 56, 59, 74, 83, 84, 85, 98, 107, 107, "…", 1038, 1040, 1042, 1045, 1049]}, "(ζ, ζ, 0)": {"ζ = 0": [-296, -120, -88, 0, 0, 0, 8, 57, 62, 62, 70, 70, 86, 88, 88, 113, 113, 139, 145, 145, 152, 156, 156, "…", 1037, 1037, 1040, 1041, 1041, 1049, 1059], "ζ = 1/3*": [-222, -153, -106, 41, 44, 51, 53, 55, 75, 76, 89, 90, 97, 100, 100, "…", 1039, 1041, 1043, 1046, 1049], "ζ = 1/2": [-265, -102, -56, 31, 44, 53, 56, 59, 74, 83, 84, 85, 98, 107, 107, "…", 1038, 1040, 1042, 1045, 1049]}, "(0, 0, ζ)": {"ζ = 0": [-296, -120, -88, 0, 0, 0, 8, 57, 62, 62, 70, 70, 86, 88, 88, 113, 113, 139, 145, 145, 152, 156, 156, "…", 1037, 1037, 1040, 1041, 1041, 1049, 1059], "ζ = 3/4*": [-271, -105, -85, 29, 37, 37, 57, 60, 60, 73, 73, 85, 85, 86, 90, 108, 108, 111, 128, 128, 150, 150, "…", 1036, 1037, 1037, 1041, 1041, 1045, 1055], "ζ = 3/2": [-207, -207, -74, -74, 49, 49, 49, 49, 77, 77, 89, 89, 89, 89, 108, 108, 108, 108, 152, 152, 152, 152, 161, 161, 162, 162, 183, 183, 199, 199, 199, 199, 235, 235, 235, 235, 237, 237, 246, 246, 246, 246, 289, 289, "…", 992, 992, 992, 992, 1017, 1017, 1020, 1020, 1020, 1020, 1038, 1038, 1038, 1038, 1048, 1048]}}, "density_of_states": {"bin_width_cm-1": 100, "percent_of_modes": [10, 15, 13, 13, 7, 11, 6, 2, 0, 8, 12], "percent_imaginary": 3.0}, "mean_frequency_cm-1": null, "zero_point_energy_meV_per_atom": null, "vibrational_entropy_J_per_K_mol_atoms": null, "isochoric_heat_capacity_J_per_K_mol_atoms": null}, "ground_state": {"method": "r²SCAN+U", "program": "our DFT code", "energy_above_hull_meV_per_atom": 24, "magnetic_order": "ferromagnetic", "kind_of_order_is_decided_in_this_method": false}, "notes_on_the_results": {"notes": ["With so small a gap the electrons are smeared by 0.15 eV, as a metal's are, which can put some of them across it.", "The band gap in r²SCAN+U is too small for Born charges, so the LO–TO splitting is left out near Γ, and the top of each band of modes may be too low. So may the highest frequency, and any gap between the bands may be too wide or not be real.", "There are imaginary modes at 4 of the 4 wavevectors that were calculated. The lowest calculated mode is 296i cm⁻¹ at Γ. It has 94% of its kinetic energy on O. O moves furthest. So the crystal, as calculated, would distort at 0 K.", "The sums over the modes don't count as values, since they need every mode to be real. With every imaginary mode, which is 3.0% of all, taken as a real one of the same size, the sums over the zone give a mean frequency of 457 cm⁻¹, a zero-point energy of 85.0 meV per atom, and at 298 K an entropy of 18.6 and a heat capacity of 16.9 J/(K·mol of atoms). The lowest gap in the spectrum runs from 265 to 289 cm⁻¹.", "The forces are those of its calculated ferromagnetic order at 0 K.", "The remaining notes are on the crystal's structure and ground state.", "The magnetic order is undecided, since the lowest states are too close to rank with confidence."]}, "run_times": {"this_property": ["Our DFT code, r²SCAN+U single point, 86 runs (spin-polarised): from 27 s (36 atoms, 128 k-points) to 14 min (72 atoms, 64 k-points) on 16 vCPUs, summing to 10 h.", "phonopy, phonon spectrum and thermal properties from given force constants (36 atoms): 3 s on 4 vCPUs (AMD EPYC).", "phonopy, phonon density of states from given force constants (36 atoms): 2 s on 4 vCPUs (AMD EPYC).", "phonopy, phonon dispersion from given force constants (36 atoms): 1 s on 4 vCPUs (AMD EPYC).", "Together these used 163 vCPU-hours."]}}